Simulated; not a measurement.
{"formula": "AgScI4", "space_group": "P2/m", "property": "electric field gradients and quadrupole couplings", "method": {"name": "r²SCAN+rVV10", "program": "dft", "known_error": "In our tests on 74 crystals, 83 quadrupole couplings of various elements lay typically 10% from the measured ones, and within 25% four times in five, though small ones can be far off."}, "notes": ["The gradients are for atoms at rest. Vzz is the tensor's principal value of largest size. A coupling is the size of eQVzz/h, for the isotope's tabulated quadrupole moment Q (Stone, IAEA, INDC(NDS)-0833, 2021). A site's number counts its element's sites in the structure's order.", "Spin–orbit coupling is left out, which can move the gradients at and beside I. In our tests it moved some heavy elements' by next to nothing, and Bi's in Bi₂Se₃ by over half.", "The remaining notes are on the crystal's structure and ground state.", "r²SCAN+rVV10 puts Cu's and Ag's filled d levels too high, so such a compound's gap is typically 1 to 2 eV too narrow, and can close."], "values": {"sites": {"Ag": {"Vzz_1e21_V_per_m2": 3.91, "asymmetry": 0.22}, "Sc": {"Vzz_1e21_V_per_m2": -1.73, "asymmetry": 0.02, "isotope": "45Sc", "quadrupole_coupling_size_MHz": 9.22, "highest_NQR_line_MHz": 1.98}, "I1": {"Vzz_1e21_V_per_m2": -16.4, "asymmetry": 0.34, "Vzz_axis": "towards a neighbouring Ag", "isotope": "127I", "quadrupole_coupling_size_MHz": 273, "highest_NQR_line_MHz": 80.2}, "I2": {"Vzz_1e21_V_per_m2": 8.74, "asymmetry": 0.15, "Vzz_axis": "at 13° to its shortest bond (to Sc)", "isotope": "127I", "quadrupole_coupling_size_MHz": 145, "highest_NQR_line_MHz": 43.4}}}, "structure": {"cell": {"a": 6.804, "b": 4.17, "c": 7.388, "beta": 90.92}, "sites": [["Ag", "1a", 0, 0, 0], ["Sc", "1f", 0, 0.5, 0.5], ["I", "2m", 0.253, 0, 0.6533], ["I", "2n", 0.242, 0.5, 0.1849]], "relaxed_in": "r²SCAN+rVV10", "starting_structure": "a calculated one from the Alexandria database"}, "ground_state": {"method": "r²SCAN+rVV10", "program": "dft", "energy_above_hull_meV_per_atom": 30, "magnetic_order": "none"}, "notes_on_the_results": {"notes": ["By Löwdin's projections, I1's p orbital along the axis of Vzz holds 1.85 electrons, and the two across it 1.74 each on average; I2's p orbital along the axis of Vzz holds 1.75 electrons, and the two across it 1.83 each on average. These counts move charge from anions to cations, so they compare only between sites with like neighbours, and to about 0.03 electron. In our tests an imbalance of under 0.2 electron followed the gradient poorly."]}, "run_times": {"this_property": ["r²SCAN+rVV10 single point with electric field gradients (6 atoms, 180 k-points): 37 s on 4 vCPUs (Intel Xeon).", "r²SCAN+rVV10 single point (6 atoms, 180 k-points): 40 s on 4 vCPUs (Intel Xeon).", "Together these used 5.1 vCPU-minutes."]}}